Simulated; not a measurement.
{"material": "amorphous Dy₀.₇Hf₀.₃O₁.₂N₀.₃ on GaN", "family": "amorphous insulators on GaN and silicon carbide", "design": {"channel": "GaN", "host": "Dy", "guest": "Hf", "share": 0.3, "nitrogen": 0.2}, "what": "one periodic stack of amorphous Dy₀.₇Hf₀.₃O₁.₂N₀.₃ and GaN(0001), with two interfaces", "formula": "Dy30Ga120Hf13H18N134O59", "method": "Quenched from the melt with the learned potential PET-MAD, and partly relaxed in r²SCAN (our DFT code) with the channel's inner planes held. The barriers use this stack's line-up, HSE06 edges for the channel, and dielectric-dependent PBE0 edges for the vibrating glass. The channel is two mirrored halves, whose backs are capped with hydrogen and face each other across a gap.", "check_against_measurements": {"summary": "Barriers for holes were compared with 18 photoemission values from three groups, mostly of simple oxides on GaN. A change of insulator within one group's values was 0.63 eV off, against 1.03 eV for predicting no change, but among the metal oxides alone it was hardly better than predicting no change. Barriers for electrons failed the same check (1.6 eV off, no better than no change), and oxynitrides, the interface's own dipole and the other properties are unchecked.", "properties": {"barrier for holes": {"bar": "missed, with an error in a change of 0.63 eV, where 0.5 was allowed and predicting no change gives 1.03", "least_change_taken_as_resolved": "0.65 eV"}}, "failed": {"barrier for electrons": "an error in a change of 1.63 eV, against a bar of 0.50 and 1.60 for predicting no change"}}, "known_limit": "Against 12 measured cases on GaN and SiC, ten of this method's conduction edges were within about 0.8 eV, as often high as low. MgO's was about 3 eV too low, and that of an oxide of Al and Ti 1.5 eV too high. So a change in the barrier for electrons between insulators was no better than predicting none. Where our DFT code holds a lanthanide's 4f shell in the core, it uses pslibrary's PAW files with an added f projector. That projector was set by agreement with VASP, so a repeat in VASP isn't wholly independent.", "caveats": ["The learned potential treated Dy as Y. DFT has Dy with its 4f shell in the core, so the edges leave out any 4f levels.", "By our own rule, a cell is partly crystallised if its cations' strongest Bragg peak is over half a perfect crystal's. Glassy ones have 0.15 to 0.4 of it, and some lie between.", "The hybrid's gaps of these glasses can miss those of real films by about 2 eV either way. Silica's is 9.9 eV against a measured 8.9 (Afanas'ev and Stesmans, 2000), and MgO's barriers on GaN are 2.3 eV for holes and 0.1 for electrons, against a measured 1.2 and 2.8 (Supardan and colleagues, 2019)."], "quench_ps": 13.8, "partly_crystallised": false, "strongest_bragg_peak_of_the_cations": 0.437, "barriers_ev": {"electrons": 1.249, "holes": -0.167}, "r2scan_gap_at_one_k_point_ev": 1.409, "largest_force_left_ev_angstrom": 0.112, "structure_from_learned_potential": {"lattice_angstrom": [[9.567, 5.524, 0.0], [-9.567, 5.524, 0.0], [0.0, 0.0, 45.908]], "sites_fractional": [["Ga", 0.9952, 0.5029, 0.6116], ["Ga", 0.1641, 0.8381, 0.6023], ["Ga", 0.9876, 0.0017, 0.6119], ["Ga", 0.1759, 0.3309, 0.6137], ["Ga", 0.3199, 0.6553, 0.6087], ["Ga", 0.3214, 0.1608, 0.6123], ["Ga", 0.5036, 0.5176, 0.6155], ["Ga", 0.6628, 0.838, 0.6143], ["Ga", 0.4929, 0.9915, 0.6142], ["Ga", 0.6586, 0.3332, 0.6033], ["Ga", 0.8364, 0.674, 0.6102], ["Ga", 0.8351, 0.1779, 0.6134], ["N", 0.158, 0.6676, 0.5957], ["N", 0.336, 0.0026, 0.5969], ["N", 0.1591, 0.1611, 0.5967], ["N", 0.3342, 0.4965, 0.5964], ["N", 0.4925, 0.8278, 0.5983], ["N", 0.491, 0.3356, 0.6001], ["N", 0.6708, 0.6762, 0.5976], ["N", 0.8244, 0.0062, 0.598], ["N", 0.6598, 0.164, 0.5987], ["N", 0.8279, 0.5011, 0.5966], ["N", 0.9995, 0.8421, 0.5955], ["N", 0.0059, 0.3393, 0.5989], ["Ga", 0.1657, 0.6651, 0.5531], ["Ga", 0.3365, 0.0027, 0.5538], ["Ga", 0.1648, 0.166, 0.5548], ["Ga", 0.3334, 0.4984, 0.5547], ["Ga", 0.5002, 0.8326, 0.5554], ["Ga", 0.4963, 0.3344, 0.5548], ["Ga", 0.6661, 0.6681, 0.5553], ["Ga", 0.8315, 0.0003, 0.5553], ["Ga", 0.6664, 0.1639, 0.5546], ["Ga", 0.8348, 0.502, 0.5536], ["Ga", 0.9982, 0.8351, 0.5531], ["Ga", 0.0018, 0.3335, 0.5558], ["N", 0.0, 0.5, 0.5407], ["N", 0.1667, 0.8333, 0.5407], ["N", 0.0, 0.0, 0.5407], ["N", 0.1667, 0.3333, 0.5407], ["N", 0.3333, 0.6667, 0.5407], ["N", 0.3333, 0.1667, 0.5407], ["N", 0.5, 0.5, 0.5407], ["N", 0.6667, 0.8333, 0.5407], ["N", 0.5, 0.0, 0.5407], ["N", 0.6667, 0.3333, 0.5407], ["N", 0.8333, 0.6667, 0.5407], ["N", 0.8333, 0.1667, 0.5407], ["Ga", 0.0, 0.5, 0.498], ["Ga", 0.1667, 0.8333, 0.498], ["Ga", 0.0, 0.0, 0.498], ["Ga", 0.1667, 0.3333, 0.498], ["Ga", 0.3333, 0.6667, 0.498], ["Ga", 0.3333, 0.1667, 0.498], ["Ga", 0.5, 0.5, 0.498], ["Ga", 0.6667, 0.8333, 0.498], ["Ga", 0.5, 0.0, 0.498], ["Ga", 0.6667, 0.3333, 0.498], ["Ga", 0.8333, 0.6667, 0.498], ["Ga", 0.8333, 0.1667, 0.498], ["N", 0.1667, 0.6667, 0.4841], ["N", 0.3333, 1.0, 0.4841], ["N", 0.1667, 0.1667, 0.4841], ["N", 0.3333, 0.5, 0.4841], ["N", 0.5, 0.8333, 0.4841], ["N", 0.5, 0.3333, 0.4841], ["N", 0.6667, 0.6667, 0.4841], ["N", 0.8333, 1.0, 0.4841], ["N", 0.6667, 0.1667, 0.4841], ["N", 0.8333, 0.5, 0.4841], ["N", 0.0, 0.8333, 0.4841], ["N", 1.0, 0.3333, 0.4841], ["Ga", 0.1667, 0.6667, 0.4415], ["Ga", 0.3333, 1.0, 0.4415], ["Ga", 0.1667, 0.1667, 0.4415], ["Ga", 0.3333, 0.5, 0.4415], ["Ga", 0.5, 0.8333, 0.4415], ["Ga", 0.5, 0.3333, 0.4415], ["Ga", 0.6667, 0.6667, 0.4415], ["Ga", 0.8333, 1.0, 0.4415], ["Ga", 0.6667, 0.1667, 0.4415], ["Ga", 0.8333, 0.5, 0.4415], ["Ga", 0.0, 0.8333, 0.4415], ["Ga", 1.0, 0.3333, 0.4415], ["N", 0.0, 0.5, 0.4275], ["N", 0.1667, 0.8333, 0.4275], ["N", 0.0, 0.0, 0.4275], ["N", 0.1667, 0.3333, 0.4275], ["N", 0.3333, 0.6667, 0.4275], ["N", 0.3333, 0.1667, 0.4275], ["N", 0.5, 0.5, 0.4275], ["N", 0.6667, 0.8333, 0.4275], ["N", 0.5, 0.0, 0.4275], ["N", 0.6667, 0.3333, 0.4275], ["N", 0.8333, 0.6667, 0.4275], ["N", 0.8333, 0.1667, 0.4275], ["Ga", 0.0, 0.5, 0.3849], ["Ga", 0.1667, 0.8333, 0.3849], ["Ga", 0.0, 0.0, 0.3849], ["Ga", 0.1667, 0.3333, 0.3849], ["Ga", 0.3333, 0.6667, 0.3849], ["Ga", 0.3333, 0.1667, 0.3849], ["Ga", 0.5, 0.5, 0.3849], ["Ga", 0.6667, 0.8333, 0.3849], ["Ga", 0.5, 0.0, 0.3849], ["Ga", 0.6667, 0.3333, 0.3849], ["Ga", 0.8333, 0.6667, 0.3849], ["Ga", 0.8333, 0.1667, 0.3849], ["N", 0.1667, 0.6667, 0.3709], ["N", 0.3333, 1.0, 0.3709], ["N", 0.1667, 0.1667, 0.3709], ["N", 0.3333, 0.5, 0.3709], ["N", 0.5, 0.8333, 0.3709], ["N", 0.5, 0.3333, 0.3709], ["N", 0.6667, 0.6667, 0.3709], ["N", 0.8333, 1.0, 0.3709], ["N", 0.6667, 0.1667, 0.3709], ["N", 0.8333, 0.5, 0.3709], ["N", 0.0, 0.8333, 0.3709], ["N", 1.0, 0.3333, 0.3709], ["H", 0.3333, 1.0, 0.3487], ["H", 0.1667, 0.1667, 0.3487], ["H", 0.3333, 0.5, 0.3487], ["H", 0.5, 0.8333, 0.3487], ["H", 0.6667, 0.6667, 0.3487], ["H", 0.6667, 0.1667, 0.3487], ["H", 0.8333, 0.5, 0.3487], ["H", 0.0, 0.8333, 0.3487], ["H", 1.0, 0.3333, 0.3487], ["Ga", 0.008, 0.4986, 0.0034], ["Ga", 0.1653, 0.8308, 0.9975], ["Ga", 0.0025, 0.9987, 0.0009], ["Ga", 0.1734, 0.3345, 0.9984], ["Ga", 0.3356, 0.669, 0.9975], ["Ga", 0.3362, 0.1659, 0.998], ["Ga", 0.5008, 0.4978, 0.0003], ["Ga", 0.6695, 0.8373, 0.0025], ["Ga", 0.5, 0.9987, 0.9986], ["Ga", 0.664, 0.3264, 0.002], ["Ga", 0.8347, 0.666, 0.003], ["Ga", 0.8394, 0.1669, 0.0009], ["N", 0.1714, 0.67, 0.0138], ["N", 0.3336, 0.9986, 0.0121], ["N", 0.1715, 0.1665, 0.0132], ["N", 0.3356, 0.5031, 0.0133], ["N", 0.4988, 0.834, 0.0137], ["N", 0.5003, 0.3311, 0.0142], ["N", 0.6669, 0.6667, 0.0141], ["N", 0.8379, 0.0007, 0.0152], ["N", 0.6681, 0.1618, 0.0137], ["N", 0.8338, 0.4949, 0.0141], ["N", 0.0028, 0.8327, 0.0144], ["N", 0.006, 0.3308, 0.0147], ["Ga", 0.1688, 0.6687, 0.0564], ["Ga", 0.3332, 0.9999, 0.0555], ["Ga", 0.1681, 0.1672, 0.056], ["Ga", 0.3332, 0.5008, 0.0559], ["Ga", 0.4986, 0.8331, 0.0564], ["Ga", 0.4992, 0.3328, 0.0567], ["Ga", 0.6661, 0.6664, 0.0569], ["Ga", 0.8343, 0.0002, 0.0572], ["Ga", 0.6665, 0.1651, 0.0566], ["Ga", 0.8333, 0.499, 0.0571], ["Ga", 0.0015, 0.8341, 0.0568], ["Ga", 0.0012, 0.3322, 0.057], ["N", 0.0, 0.5, 0.0705], ["N", 0.1667, 0.8333, 0.0705], ["N", 0.0, 0.0, 0.0705], ["N", 0.1667, 0.3333, 0.0705], ["N", 0.3333, 0.6667, 0.0705], ["N", 0.3333, 0.1667, 0.0705], ["N", 0.5, 0.5, 0.0705], ["N", 0.6667, 0.8333, 0.0705], ["N", 0.5, 0.0, 0.0705], ["N", 0.6667, 0.3333, 0.0705], ["N", 0.8333, 0.6667, 0.0705], ["N", 0.8333, 0.1667, 0.0705], ["Ga", 0.0, 0.5, 0.1131], ["Ga", 0.1667, 0.8333, 0.1131], ["Ga", 0.0, 0.0, 0.1131], ["Ga", 0.1667, 0.3333, 0.1131], ["Ga", 0.3333, 0.6667, 0.1131], ["Ga", 0.3333, 0.1667, 0.1131], ["Ga", 0.5, 0.5, 0.1131], ["Ga", 0.6667, 0.8333, 0.1131], ["Ga", 0.5, 0.0, 0.1131], ["Ga", 0.6667, 0.3333, 0.1131], ["Ga", 0.8333, 0.6667, 0.1131], ["Ga", 0.8333, 0.1667, 0.1131], ["N", 0.1667, 0.6667, 0.1271], ["N", 0.3333, 1.0, 0.1271], ["N", 0.1667, 0.1667, 0.1271], ["N", 0.3333, 0.5, 0.1271], ["N", 0.5, 0.8333, 0.1271], ["N", 0.5, 0.3333, 0.1271], ["N", 0.6667, 0.6667, 0.1271], ["N", 0.8333, 1.0, 0.1271], ["N", 0.6667, 0.1667, 0.1271], ["N", 0.8333, 0.5, 0.1271], ["N", 0.0, 0.8333, 0.1271], ["N", 1.0, 0.3333, 0.1271], ["Ga", 0.1667, 0.6667, 0.1697], ["Ga", 0.3333, 1.0, 0.1697], ["Ga", 0.1667, 0.1667, 0.1697], ["Ga", 0.3333, 0.5, 0.1697], ["Ga", 0.5, 0.8333, 0.1697], ["Ga", 0.5, 0.3333, 0.1697], ["Ga", 0.6667, 0.6667, 0.1697], ["Ga", 0.8333, 1.0, 0.1697], ["Ga", 0.6667, 0.1667, 0.1697], ["Ga", 0.8333, 0.5, 0.1697], ["Ga", 0.0, 0.8333, 0.1697], ["Ga", 1.0, 0.3333, 0.1697], ["N", 0.0, 0.5, 0.1837], ["N", 0.1667, 0.8333, 0.1837], ["N", 0.0, 0.0, 0.1837], ["N", 0.1667, 0.3333, 0.1837], ["N", 0.3333, 0.6667, 0.1837], ["N", 0.3333, 0.1667, 0.1837], ["N", 0.5, 0.5, 0.1837], ["N", 0.6667, 0.8333, 0.1837], ["N", 0.5, 0.0, 0.1837], ["N", 0.6667, 0.3333, 0.1837], ["N", 0.8333, 0.6667, 0.1837], ["N", 0.8333, 0.1667, 0.1837], ["Ga", 0.0, 0.5, 0.2263], ["Ga", 0.1667, 0.8333, 0.2263], ["Ga", 0.0, 0.0, 0.2263], ["Ga", 0.1667, 0.3333, 0.2263], ["Ga", 0.3333, 0.6667, 0.2263], ["Ga", 0.3333, 0.1667, 0.2263], ["Ga", 0.5, 0.5, 0.2263], ["Ga", 0.6667, 0.8333, 0.2263], ["Ga", 0.5, 0.0, 0.2263], ["Ga", 0.6667, 0.3333, 0.2263], ["Ga", 0.8333, 0.6667, 0.2263], ["Ga", 0.8333, 0.1667, 0.2263], ["N", 0.1667, 0.6667, 0.2402], ["N", 0.3333, 1.0, 0.2402], ["N", 0.1667, 0.1667, 0.2402], ["N", 0.3333, 0.5, 0.2402], ["N", 0.5, 0.8333, 0.2402], ["N", 0.5, 0.3333, 0.2402], ["N", 0.6667, 0.6667, 0.2402], ["N", 0.8333, 1.0, 0.2402], ["N", 0.6667, 0.1667, 0.2402], ["N", 0.8333, 0.5, 0.2402], ["N", 0.0, 0.8333, 0.2402], ["N", 1.0, 0.3333, 0.2402], ["H", 0.3333, 1.0, 0.2625], ["H", 0.1667, 0.1667, 0.2625], ["H", 0.3333, 0.5, 0.2625], ["H", 0.5, 0.8333, 0.2625], ["H", 0.6667, 0.6667, 0.2625], ["H", 0.6667, 0.1667, 0.2625], ["H", 0.8333, 0.5, 0.2625], ["H", 0.0, 0.8333, 0.2625], ["H", 1.0, 0.3333, 0.2625], ["N", 0.7885, 0.556, 0.696], ["Hf", 0.1908, 0.0336, 0.8785], ["Dy", 0.4248, 0.7319, 0.6742], ["O", 0.115, 0.3999, 0.7583], ["Dy", 0.969, 0.8195, 0.9316], ["O", 0.4216, 0.8406, 0.8467], ["N", 0.8909, 0.5203, 0.906], ["Dy", 0.36, 0.3506, 0.8172], ["O", 0.4686, 0.9561, 0.6538], ["O", 0.0231, 0.4226, 0.8547], ["Hf", 0.5525, 0.9978, 0.8718], ["O", 0.2482, 0.2055, 0.7132], ["O", 0.1558, 0.8267, 0.9573], ["O", 0.9449, 0.0008, 0.6521], ["Dy", 0.716, 0.388, 0.8113], ["O", 0.6544, 0.8921, 0.7197], ["O", 0.0983, 0.875, 0.7922], ["N", 0.1929, 0.2987, 0.654], ["O", 0.8463, 0.0148, 0.9127], ["Dy", 0.1087, 0.4353, 0.8103], ["Dy", 0.1141, 0.9127, 0.7416], ["O", 0.0092, 0.201, 0.8196], ["N", 0.755, 0.7197, 0.908], ["N", 0.9861, 0.9509, 0.8624], ["Dy", 0.0332, 0.0091, 0.814], ["O", 0.5691, 0.4496, 0.8302], ["Dy", 0.4254, 0.571, 0.753], ["O", 1.0, 0.993, 0.9604], ["O", 0.8504, 0.1571, 0.9605], ["Dy", 0.7793, 0.0535, 0.6839], ["O", 0.7336, 0.0108, 0.8574], ["Hf", 0.7947, 0.9094, 0.7529], ["O", 0.1702, 0.6663, 0.8146], ["N", 0.4183, 0.6038, 0.8041], ["Dy", 0.3541, 0.0139, 0.6843], ["O", 0.3989, 0.0384, 0.8965], ["Dy", 0.3949, 0.6374, 0.8679], ["O", 0.6719, 0.159, 0.9081], ["O", 0.2609, 0.6033, 0.6463], ["Dy", 0.1691, 0.4986, 0.93], ["O", 0.5236, 0.4796, 0.7256], ["O", 0.2622, 0.4239, 0.8466], ["N", 0.6672, 0.3428, 0.7615], ["Dy", 0.7427, 0.3475, 0.6815], ["O", 0.371, 0.1821, 0.9572], ["Dy", 0.4639, 0.2606, 0.739], ["O", 0.0276, 0.0503, 0.7611], ["O", 0.8345, 0.5241, 0.8503], ["Dy", 0.089, 0.2533, 0.8676], ["O", 0.7944, 0.1002, 0.7622], ["Hf", 0.8452, 0.4865, 0.9472], ["Hf", 0.1294, 0.2367, 0.7426], ["Dy", 0.3096, 0.8369, 0.9261], ["O", 0.551, 0.9612, 0.7937], ["O", 0.1212, 0.9278, 0.6926], ["O", 0.9994, 0.1716, 0.7048], ["Hf", 0.1162, 0.1076, 0.6754], ["O", 0.7025, 0.1705, 0.7108], ["O", 0.9726, 0.5083, 0.651], ["Dy", 0.7643, 0.0863, 0.812], ["O", 0.8439, 0.6525, 0.9628], ["O", 0.4981, 0.4889, 0.9603], ["Dy", 0.7538, 0.5814, 0.7423], ["O", 0.274, 0.0998, 0.6503], ["O", 0.6761, 0.2032, 0.842], ["O", 0.5071, 0.0115, 0.9562], ["N", 0.5331, 0.5725, 0.6547], ["O", 0.2998, 0.5253, 0.7051], ["Dy", 0.6561, 0.6777, 0.8106], ["O", 0.2271, 0.6559, 0.8947], ["Dy", 0.6751, 0.5327, 0.8793], ["O", 0.3125, 0.3109, 0.7689], ["Hf", 0.5177, 0.1853, 0.9304], ["O", 0.5281, 0.3438, 0.9079], ["O", 0.3366, 0.6805, 0.9568], ["O", 0.9741, 0.4428, 0.7077], ["Hf", 0.0092, 0.6672, 0.7899], ["O", 0.8098, 0.6178, 0.7935], ["Dy", 0.4088, 0.3971, 0.6829], ["O", 0.8064, 0.9071, 0.8002], ["Dy", 0.8325, 0.3266, 0.879], ["O", 0.9241, 0.4338, 0.793], ["Dy", 0.0922, 0.4139, 0.6722], ["N", 0.184, 0.3274, 0.9572], ["O", 0.365, 0.027, 0.735], ["Dy", 0.8516, 0.3164, 0.7473], ["N", 0.3714, 0.7482, 0.7569], ["Hf", 0.3509, 0.3434, 0.9312], ["O", 0.8933, 0.7228, 0.6476], ["O", 0.6502, 0.7058, 0.7622], ["Dy", 0.5555, 0.6758, 0.9339], ["Dy", 0.0091, 0.6803, 0.6819], ["O", 0.6618, 0.8565, 0.9628], ["O", 0.6704, 0.3145, 0.9604], ["Dy", 0.54, 0.9806, 0.7465], ["Hf", 0.682, 0.0078, 0.9355], ["O", 0.6283, 0.7027, 0.8569], ["O", 0.8739, 0.8267, 0.7258], ["N", 0.023, 0.6788, 0.7468], ["N", 0.5461, 0.8627, 0.9039], ["Hf", 0.0194, 0.1593, 0.9367], ["O", 0.244, 0.1445, 0.84], ["N", 0.1757, 0.1649, 0.9063], ["O", 0.2529, 0.7648, 0.6944], ["N", 0.3743, 0.5066, 0.9075], ["Dy", 0.1794, 0.617, 0.7313], ["Dy", 0.7383, 0.7149, 0.6766], ["Hf", 0.7867, 0.8762, 0.8788], ["O", 0.8346, 0.2216, 0.6528], ["O", 0.6583, 0.8609, 0.6552], ["O", 0.0036, 0.2991, 0.9069], ["Hf", 0.3828, 0.7677, 0.8013], ["Dy", 0.0515, 0.6425, 0.8689], ["O", 0.0122, 0.4916, 0.9629], ["O", 0.5092, 0.2556, 0.6893], ["O", 0.1246, 0.8392, 0.8963]]}, "structure_after_r2scan": {"lattice_angstrom": [[9.567, 5.524, 0.0], [-9.567, 5.524, 0.0], [0.0, 0.0, 45.908]], "sites_fractional": [["Ga", 0.9964, 0.5026, 0.612], ["Ga", 0.1649, 0.8382, 0.6033], ["Ga", 0.989, 0.0021, 0.6123], ["Ga", 0.177, 0.331, 0.6139], ["Ga", 0.3226, 0.6569, 0.609], ["Ga", 0.3232, 0.1619, 0.6124], ["Ga", 0.5051, 0.5188, 0.6156], ["Ga", 0.6641, 0.8385, 0.6145], ["Ga", 0.4939, 0.9915, 0.6141], ["Ga", 0.6601, 0.3327, 0.6036], ["Ga", 0.837, 0.6747, 0.6107], ["Ga", 0.8347, 0.1773, 0.6133], ["N", 0.1596, 0.6681, 0.5959], ["N", 0.3364, 0.0027, 0.597], ["N", 0.1603, 0.161, 0.5967], ["N", 0.335, 0.4975, 0.5964], ["N", 0.4941, 0.8284, 0.5981], ["N", 0.4928, 0.336, 0.5997], ["N", 0.6726, 0.6774, 0.5974], ["N", 0.826, 0.0064, 0.5979], ["N", 0.66, 0.1635, 0.5981], ["N", 0.829, 0.5016, 0.5969], ["N", 0.0005, 0.8424, 0.5957], ["N", 0.006, 0.3391, 0.5988], ["Ga", 0.1661, 0.6654, 0.5535], ["Ga", 0.3362, 0.0024, 0.5542], ["Ga", 0.1649, 0.166, 0.555], ["Ga", 0.3334, 0.4983, 0.5549], ["Ga", 0.5003, 0.8326, 0.5555], ["Ga", 0.4962, 0.3345, 0.5551], ["Ga", 0.6665, 0.6684, 0.5555], ["Ga", 0.8317, 0.0002, 0.5556], ["Ga", 0.6662, 0.1638, 0.5546], ["Ga", 0.8348, 0.5021, 0.554], ["Ga", 0.9986, 0.8353, 0.5535], ["Ga", 0.0019, 0.3336, 0.556], ["N", 0.0, 0.5, 0.5407], ["N", 0.1667, 0.8333, 0.5407], ["N", 0.0, 0.0, 0.5407], ["N", 0.1667, 0.3333, 0.5407], ["N", 0.3333, 0.6667, 0.5407], ["N", 0.3333, 0.1667, 0.5407], ["N", 0.5, 0.5, 0.5407], ["N", 0.6667, 0.8333, 0.5407], ["N", 0.5, 0.0, 0.5407], ["N", 0.6667, 0.3333, 0.5407], ["N", 0.8333, 0.6667, 0.5407], ["N", 0.8333, 0.1667, 0.5407], ["Ga", 0.0, 0.5, 0.498], ["Ga", 0.1667, 0.8333, 0.498], ["Ga", 0.0, 0.0, 0.498], ["Ga", 0.1667, 0.3333, 0.498], ["Ga", 0.3333, 0.6667, 0.498], ["Ga", 0.3333, 0.1667, 0.498], ["Ga", 0.5, 0.5, 0.498], ["Ga", 0.6667, 0.8333, 0.498], ["Ga", 0.5, 0.0, 0.498], ["Ga", 0.6667, 0.3333, 0.498], ["Ga", 0.8333, 0.6667, 0.498], ["Ga", 0.8333, 0.1667, 0.498], ["N", 0.1667, 0.6667, 0.4841], ["N", 0.3333, 1.0, 0.4841], ["N", 0.1667, 0.1667, 0.4841], ["N", 0.3333, 0.5, 0.4841], ["N", 0.5, 0.8333, 0.4841], ["N", 0.5, 0.3333, 0.4841], ["N", 0.6667, 0.6667, 0.4841], ["N", 0.8333, 1.0, 0.4841], ["N", 0.6667, 0.1667, 0.4841], ["N", 0.8333, 0.5, 0.4841], ["N", 0.0, 0.8333, 0.4841], ["N", 1.0, 0.3333, 0.4841], ["Ga", 0.1667, 0.6667, 0.4415], ["Ga", 0.3333, 1.0, 0.4415], ["Ga", 0.1667, 0.1667, 0.4415], ["Ga", 0.3333, 0.5, 0.4415], ["Ga", 0.5, 0.8333, 0.4415], ["Ga", 0.5, 0.3333, 0.4415], ["Ga", 0.6667, 0.6667, 0.4415], ["Ga", 0.8333, 1.0, 0.4415], ["Ga", 0.6667, 0.1667, 0.4415], ["Ga", 0.8333, 0.5, 0.4415], ["Ga", 0.0, 0.8333, 0.4415], ["Ga", 1.0, 0.3333, 0.4415], ["N", 0.0, 0.5, 0.4275], ["N", 0.1667, 0.8333, 0.4275], ["N", 0.0, 0.0, 0.4275], ["N", 0.1667, 0.3333, 0.4275], ["N", 0.3333, 0.6667, 0.4275], ["N", 0.3333, 0.1667, 0.4275], ["N", 0.5, 0.5, 0.4275], ["N", 0.6667, 0.8333, 0.4275], ["N", 0.5, 0.0, 0.4275], ["N", 0.6667, 0.3333, 0.4275], ["N", 0.8333, 0.6667, 0.4275], ["N", 0.8333, 0.1667, 0.4275], ["Ga", 0.0, 0.5, 0.3849], ["Ga", 0.1667, 0.8333, 0.3849], ["Ga", 0.0, 0.0, 0.3849], ["Ga", 0.1667, 0.3333, 0.3849], ["Ga", 0.3333, 0.6667, 0.3849], ["Ga", 0.3333, 0.1667, 0.3849], ["Ga", 0.5, 0.5, 0.3849], ["Ga", 0.6667, 0.8333, 0.3849], ["Ga", 0.5, 0.0, 0.3849], ["Ga", 0.6667, 0.3333, 0.3849], ["Ga", 0.8333, 0.6667, 0.3849], ["Ga", 0.8333, 0.1667, 0.3849], ["N", 0.1667, 0.6667, 0.3709], ["N", 0.3333, 1.0, 0.3709], ["N", 0.1667, 0.1667, 0.3709], ["N", 0.3333, 0.5, 0.3709], ["N", 0.5, 0.8333, 0.3709], ["N", 0.5, 0.3333, 0.3709], ["N", 0.6667, 0.6667, 0.3709], ["N", 0.8333, 1.0, 0.3709], ["N", 0.6667, 0.1667, 0.3709], ["N", 0.8333, 0.5, 0.3709], ["N", 0.0, 0.8333, 0.3709], ["N", 1.0, 0.3333, 0.3709], ["H", 0.3333, 1.0, 0.3487], ["H", 0.1667, 0.1667, 0.3487], ["H", 0.3333, 0.5, 0.3487], ["H", 0.5, 0.8333, 0.3487], ["H", 0.6667, 0.6667, 0.3487], ["H", 0.6667, 0.1667, 0.3487], ["H", 0.8333, 0.5, 0.3487], ["H", 0.0, 0.8333, 0.3487], ["H", 1.0, 0.3333, 0.3487], ["Ga", 0.0081, 0.4975, 0.0044], ["Ga", 0.1659, 0.8303, 0.9975], ["Ga", 0.003, 0.9986, 0.0009], ["Ga", 0.1728, 0.3339, 0.9977], ["Ga", 0.3344, 0.6675, 0.9969], ["Ga", 0.3365, 0.1655, 0.9978], ["Ga", 0.5004, 0.4975, 1.0], ["Ga", 0.669, 0.8363, 0.002], ["Ga", 0.5001, 0.9978, 0.9984], ["Ga", 0.664, 0.3259, 0.0015], ["Ga", 0.8358, 0.6664, 0.0027], ["Ga", 0.8395, 0.1661, 0.0005], ["N", 0.1718, 0.6695, 0.0141], ["N", 0.3343, 0.9985, 0.0122], ["N", 0.1723, 0.1666, 0.0132], ["N", 0.3354, 0.5025, 0.0132], ["N", 0.4984, 0.8329, 0.0135], ["N", 0.5009, 0.331, 0.014], ["N", 0.6675, 0.6662, 0.0139], ["N", 0.8375, 0.9997, 0.015], ["N", 0.6682, 0.1614, 0.0136], ["N", 0.8337, 0.4947, 0.0143], ["N", 0.0034, 0.8326, 0.0145], ["N", 0.0055, 0.3288, 0.015], ["Ga", 0.1691, 0.6688, 0.0564], ["Ga", 0.3333, 1.0, 0.0554], ["Ga", 0.1681, 0.1675, 0.0558], ["Ga", 0.3328, 0.5007, 0.0557], ["Ga", 0.4984, 0.833, 0.056], ["Ga", 0.4992, 0.3327, 0.0564], ["Ga", 0.6661, 0.6664, 0.0566], ["Ga", 0.8342, 0.0002, 0.0569], ["Ga", 0.6665, 0.165, 0.0564], ["Ga", 0.8329, 0.4989, 0.057], ["Ga", 0.0016, 0.8341, 0.0566], ["Ga", 0.0012, 0.3316, 0.0569], ["N", 0.0, 0.5, 0.0705], ["N", 0.1667, 0.8333, 0.0705], ["N", 0.0, 0.0, 0.0705], ["N", 0.1667, 0.3333, 0.0705], ["N", 0.3333, 0.6667, 0.0705], ["N", 0.3333, 0.1667, 0.0705], ["N", 0.5, 0.5, 0.0705], ["N", 0.6667, 0.8333, 0.0705], ["N", 0.5, 0.0, 0.0705], ["N", 0.6667, 0.3333, 0.0705], ["N", 0.8333, 0.6667, 0.0705], ["N", 0.8333, 0.1667, 0.0705], ["Ga", 0.0, 0.5, 0.1131], ["Ga", 0.1667, 0.8333, 0.1131], ["Ga", 0.0, 0.0, 0.1131], ["Ga", 0.1667, 0.3333, 0.1131], ["Ga", 0.3333, 0.6667, 0.1131], ["Ga", 0.3333, 0.1667, 0.1131], ["Ga", 0.5, 0.5, 0.1131], ["Ga", 0.6667, 0.8333, 0.1131], ["Ga", 0.5, 0.0, 0.1131], ["Ga", 0.6667, 0.3333, 0.1131], ["Ga", 0.8333, 0.6667, 0.1131], ["Ga", 0.8333, 0.1667, 0.1131], ["N", 0.1667, 0.6667, 0.1271], ["N", 0.3333, 1.0, 0.1271], ["N", 0.1667, 0.1667, 0.1271], ["N", 0.3333, 0.5, 0.1271], ["N", 0.5, 0.8333, 0.1271], ["N", 0.5, 0.3333, 0.1271], ["N", 0.6667, 0.6667, 0.1271], ["N", 0.8333, 1.0, 0.1271], ["N", 0.6667, 0.1667, 0.1271], ["N", 0.8333, 0.5, 0.1271], ["N", 0.0, 0.8333, 0.1271], ["N", 1.0, 0.3333, 0.1271], ["Ga", 0.1667, 0.6667, 0.1697], ["Ga", 0.3333, 1.0, 0.1697], ["Ga", 0.1667, 0.1667, 0.1697], ["Ga", 0.3333, 0.5, 0.1697], ["Ga", 0.5, 0.8333, 0.1697], ["Ga", 0.5, 0.3333, 0.1697], ["Ga", 0.6667, 0.6667, 0.1697], ["Ga", 0.8333, 1.0, 0.1697], ["Ga", 0.6667, 0.1667, 0.1697], ["Ga", 0.8333, 0.5, 0.1697], ["Ga", 0.0, 0.8333, 0.1697], ["Ga", 1.0, 0.3333, 0.1697], ["N", 0.0, 0.5, 0.1837], ["N", 0.1667, 0.8333, 0.1837], ["N", 0.0, 0.0, 0.1837], ["N", 0.1667, 0.3333, 0.1837], ["N", 0.3333, 0.6667, 0.1837], ["N", 0.3333, 0.1667, 0.1837], ["N", 0.5, 0.5, 0.1837], ["N", 0.6667, 0.8333, 0.1837], ["N", 0.5, 0.0, 0.1837], ["N", 0.6667, 0.3333, 0.1837], ["N", 0.8333, 0.6667, 0.1837], ["N", 0.8333, 0.1667, 0.1837], ["Ga", 0.0, 0.5, 0.2263], ["Ga", 0.1667, 0.8333, 0.2263], ["Ga", 0.0, 0.0, 0.2263], ["Ga", 0.1667, 0.3333, 0.2263], ["Ga", 0.3333, 0.6667, 0.2263], ["Ga", 0.3333, 0.1667, 0.2263], ["Ga", 0.5, 0.5, 0.2263], ["Ga", 0.6667, 0.8333, 0.2263], ["Ga", 0.5, 0.0, 0.2263], ["Ga", 0.6667, 0.3333, 0.2263], ["Ga", 0.8333, 0.6667, 0.2263], ["Ga", 0.8333, 0.1667, 0.2263], ["N", 0.1667, 0.6667, 0.2402], ["N", 0.3333, 1.0, 0.2402], ["N", 0.1667, 0.1667, 0.2402], ["N", 0.3333, 0.5, 0.2402], ["N", 0.5, 0.8333, 0.2402], ["N", 0.5, 0.3333, 0.2402], ["N", 0.6667, 0.6667, 0.2402], ["N", 0.8333, 1.0, 0.2402], ["N", 0.6667, 0.1667, 0.2402], ["N", 0.8333, 0.5, 0.2402], ["N", 0.0, 0.8333, 0.2402], ["N", 1.0, 0.3333, 0.2402], ["H", 0.3333, 1.0, 0.2625], ["H", 0.1667, 0.1667, 0.2625], ["H", 0.3333, 0.5, 0.2625], ["H", 0.5, 0.8333, 0.2625], ["H", 0.6667, 0.6667, 0.2625], ["H", 0.6667, 0.1667, 0.2625], ["H", 0.8333, 0.5, 0.2625], ["H", 0.0, 0.8333, 0.2625], ["H", 1.0, 0.3333, 0.2625], ["N", 0.7931, 0.56, 0.6964], ["Hf", 0.1956, 0.0345, 0.8784], ["Dy", 0.4323, 0.7418, 0.675], ["O", 0.113, 0.4014, 0.758], ["Dy", 0.9733, 0.8225, 0.9317], ["O", 0.4246, 0.8461, 0.8462], ["N", 0.926, 0.5193, 0.9087], ["Dy", 0.3622, 0.3553, 0.8161], ["O", 0.466, 0.9554, 0.6535], ["O", 0.0267, 0.4257, 0.8544], ["Hf", 0.5561, 0.0011, 0.8713], ["O", 0.2524, 0.2083, 0.713], ["O", 0.1576, 0.8263, 0.9576], ["O", 0.9486, 0.0062, 0.6521], ["Dy", 0.7213, 0.3927, 0.8121], ["O", 0.6573, 0.895, 0.7192], ["O", 0.1064, 0.8825, 0.7914], ["N", 0.1967, 0.3026, 0.6539], ["O", 0.8455, 0.0077, 0.913], ["Dy", 0.1122, 0.4391, 0.8102], ["Dy", 0.118, 0.9192, 0.7413], ["O", 0.0128, 0.2045, 0.8192], ["N", 0.7554, 0.714, 0.9073], ["N", 0.9887, 0.947, 0.862], ["Dy", 0.0367, 0.012, 0.8141], ["O", 0.5712, 0.4552, 0.8292], ["Dy", 0.4302, 0.576, 0.7527], ["O", 0.0009, 0.9932, 0.9607], ["O", 0.8504, 0.1551, 0.9604], ["Dy", 0.7858, 0.058, 0.6839], ["O", 0.7361, 0.01, 0.8574], ["Hf", 0.7984, 0.9143, 0.7528], ["O", 0.1742, 0.6702, 0.8141], ["N", 0.4204, 0.6077, 0.8035], ["Dy", 0.358, 0.0197, 0.6847], ["O", 0.3996, 0.0408, 0.8961], ["Dy", 0.394, 0.6411, 0.8671], ["O", 0.6724, 0.1584, 0.9082], ["O", 0.2714, 0.6111, 0.6468], ["Dy", 0.1558, 0.4966, 0.9289], ["O", 0.5299, 0.4865, 0.7247], ["O", 0.2655, 0.4286, 0.8455], ["N", 0.6741, 0.3523, 0.7615], ["Dy", 0.7501, 0.351, 0.682], ["O", 0.3723, 0.1824, 0.9574], ["Dy", 0.4707, 0.2677, 0.7388], ["O", 0.0332, 0.0573, 0.7611], ["O", 0.8212, 0.5081, 0.8552], ["Dy", 0.0963, 0.2559, 0.8667], ["O", 0.7979, 0.1047, 0.7621], ["Hf", 0.8502, 0.4871, 0.9476], ["Hf", 0.1337, 0.2419, 0.7423], ["Dy", 0.3108, 0.8363, 0.9255], ["O", 0.5558, 0.965, 0.7933], ["O", 0.1259, 0.9314, 0.6919], ["O", 0.0036, 0.175, 0.7046], ["Hf", 0.12, 0.1117, 0.6757], ["O", 0.7089, 0.1741, 0.7111], ["O", 0.9796, 0.5128, 0.6512], ["Dy", 0.7684, 0.0901, 0.8121], ["O", 0.8505, 0.6549, 0.9627], ["O", 0.4967, 0.4902, 0.9602], ["Dy", 0.7595, 0.5862, 0.7429], ["O", 0.2799, 0.1067, 0.6505], ["O", 0.6775, 0.2022, 0.8417], ["O", 0.5077, 0.011, 0.9563], ["N", 0.5399, 0.5751, 0.6543], ["O", 0.302, 0.5281, 0.705], ["Dy", 0.6597, 0.6834, 0.8104], ["O", 0.2307, 0.6583, 0.894], ["Dy", 0.6537, 0.5264, 0.8779], ["O", 0.3188, 0.3216, 0.7677], ["Hf", 0.5178, 0.1845, 0.9303], ["O", 0.53, 0.3442, 0.9082], ["O", 0.3316, 0.6764, 0.9563], ["O", 0.9765, 0.4464, 0.7076], ["Hf", 0.0165, 0.6747, 0.7896], ["O", 0.8188, 0.6249, 0.7956], ["Dy", 0.4152, 0.4004, 0.6829], ["O", 0.8104, 0.9119, 0.8001], ["Dy", 0.8362, 0.3269, 0.8792], ["O", 0.928, 0.4407, 0.7935], ["Dy", 0.1073, 0.4273, 0.6731], ["N", 0.1817, 0.3282, 0.9566], ["O", 0.371, 0.0335, 0.7347], ["Dy", 0.8582, 0.3226, 0.7477], ["N", 0.3765, 0.7537, 0.7564], ["Hf", 0.3494, 0.3443, 0.9308], ["O", 0.8946, 0.7265, 0.648], ["O", 0.6557, 0.7096, 0.762], ["Dy", 0.5543, 0.675, 0.9329], ["Dy", 0.0118, 0.6832, 0.6823], ["O", 0.6602, 0.8542, 0.9625], ["O", 0.6726, 0.3146, 0.9602], ["Dy", 0.5451, 0.9862, 0.7464], ["Hf", 0.6817, 0.0061, 0.9351], ["O", 0.6263, 0.7045, 0.8566], ["O", 0.8809, 0.8344, 0.726], ["N", 0.0244, 0.683, 0.7465], ["N", 0.5437, 0.8614, 0.9039], ["Hf", 0.0188, 0.1574, 0.9361], ["O", 0.2433, 0.1526, 0.8406], ["N", 0.1763, 0.1625, 0.9064], ["O", 0.2584, 0.7691, 0.6946], ["N", 0.377, 0.5048, 0.9059], ["Dy", 0.1835, 0.6228, 0.7315], ["Dy", 0.741, 0.7158, 0.6777], ["Hf", 0.7896, 0.8735, 0.8787], ["O", 0.8257, 0.2198, 0.652], ["O", 0.6606, 0.8648, 0.6548], ["O", 0.0034, 0.2926, 0.906], ["Hf", 0.3866, 0.7722, 0.8009], ["Dy", 0.0509, 0.6429, 0.8697], ["O", 0.0107, 0.4852, 0.9644], ["O", 0.5153, 0.2604, 0.6895], ["O", 0.1278, 0.8407, 0.897]]}, "definitions": "The barrier for holes is the channel's valence edge less the insulator's, and that for electrons is the insulator's conduction edge less the channel's. By our own rule, the glass's valence edge passes over one filled level for every 20 anions, which in oxides usually puts it 0.2 to 0.7 eV under the highest, and with nitrogen can put it further. Its conduction edge passes over up to as many empty levels that are spread over fewer than ten atoms.", "run_times": ["r²SCAN and HSE06 on the channel's crystal in our DFT code (4 atoms): 11 s on 16 vCPUs (Intel Xeon).", "melt, quench and vibrations of the glass with PET-MAD, 6 runs (100 atoms): 1,062 to 2,662 s each on 4 vCPUs (AMD EPYC, Intel Xeon).", "r²SCAN relaxation of the glass in our DFT code, 6 runs (100 atoms): 320 to 620 s each on 16 vCPUs (Intel Xeon).", "levels of the glass in our DFT code, once with HSE06 and twice with dielectric-dependent PBE0, 6 runs (100 atoms): 466 to 800 s each on 16 vCPUs (Intel Xeon).", "melt and quench of the insulator on the channel with PET-MAD, 10 runs (284 atoms): 561 to 2,391 s each on 16 vCPUs (AMD EPYC, Intel Xeon).", "r²SCAN relaxation of the stack in our DFT code, 10 runs (374 atoms): 471 to 1,195 s each on 16 vCPUs (Intel Xeon)."]}